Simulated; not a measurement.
{"formula": "CsK2Cd2Cl7", "space_group": "I4/mmm", "property": "refractive index and optical absorption", "method": {"name": "r²SCAN+rVV10 by independent particles, moved to HSE06's gap, without excitons, local fields, phonons or spin–orbit coupling", "program": "dft", "known_error": "In our tests on 54 crystals with direct gaps over 1.2 eV, it missed the refractive index measured below the gap by 3% on average, while Abbe numbers were about a quarter too high, and absorption near the edge was often only half the measured."}, "notes": ["The onsets share the error of HSE06's gap. In our tests on 31 oxides and halides of Zn, Cd, Ga, In, Ge, Sn or Sb, HSE06's gap was nearly always narrower than the measured one, by 0.55 eV on average.", "The remaining notes are on the crystal's structure and ground state.", "The gap of a halide in r²SCAN+rVV10 is typically 25 to 35% too narrow, by our tests."], "values": {"refractive_index_at_long_wavelengths": 1.71, "electronic_permittivity": 2.92, "refractive_index_at_589_nm": 1.74, "birefringence_at_long_wavelengths": 0.003, "birefringence_at_589_nm": 0.003, "abbe_number": 36, "onset_of_direct_absorption_at_1_per_μm_eV": 4.43, "onset_above_band_gap_eV": 0.5, "onset_of_direct_absorption_at_10_per_μm_eV": 5.98, "direct_absorption_at_589_nm_per_μm": 0, "efficiency_of_an_ideal_solar_cell_0.5_μm_thick_by_direct_absorption_percent": 0.0}, "structure": {"cell": {"a": 5.193, "c": 25.756}, "sites": [["Cs", "2a", 0, 0, 0], ["K", "4e", 0, 0, 0.1804], ["Cd", "4e", 0, 0, 0.3969], ["Cl", "2b", 0, 0, 0.5], ["Cl", "4e", 0, 0, 0.2982], ["Cl", "8g", 0, 0.5, 0.1002]], "relaxed_in": "r²SCAN+rVV10", "starting_structure": "a calculated one from the Alexandria database"}, "ground_state": {"method": "r²SCAN+rVV10", "program": "dft", "energy_above_hull_meV_per_atom": 25, "magnetic_order": "none"}, "notes_on_the_results": {"notes": ["Every transition is moved up by 0.78 eV, which makes the least direct gap 4.34 eV, as in HSE06. The band gap in HSE06 is 3.93 eV, and without phonons nothing is absorbed between the two.", "The transition across r²SCAN+rVV10's least direct gap, at Γ, is weak: its Kane energy 2|p|²/m is 0.98 eV, as a mean over polarisations (1.5 across c and 0.00 along c). That is summed over the 2 transitions within about 0.03 eV of the lowest. The first transition at that point whose mean Kane energy is 1 eV or more lies 0.26 eV higher.", "Some polarisation reaches 1 per μm at 4.37 eV, and at 4.56 eV all of them do, a spread of 0.19 eV. By axis, it is first reached at 4.37 eV across c and 4.56 eV along c. In between, the strongest absorption falls back to 1.2 per μm, at 4.56 eV.", "Up to 11 eV, the mean ε₂, smoothed by 0.1 eV, has a peak of 2.7 at 8.2 eV."]}, "run_times": {"this_property": ["HSE06 single point with band energies (12 atoms, 25 k-points, bands at 5 k-points): 16 s on 16 vCPUs (Intel Xeon).", "r²SCAN+rVV10 single point with independent-particle optics (12 atoms, 64 k-points, 120 bands, k·p interpolation between the k-points): 36 s on 4 vCPUs (Intel Xeon).", "r²SCAN+rVV10 single point with independent-particle optics (12 atoms, 64 k-points, 1 k-point for the optics, 31 empty bands): 43 s on 4 vCPUs (Intel Xeon).", "Together these used 9.5 vCPU-minutes."]}}